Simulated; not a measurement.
{"formula": "Sr6Au2P", "space_group": "Pnnm", "property": "electric field gradients and quadrupole couplings", "method": {"name": "r²SCAN", "program": "dft", "known_error": "These runs use's own PAW data, which differ from the ground state's."}, "notes": ["The gradients are for atoms at rest. Vzz is the tensor's principal value of largest size. A coupling is the size of eQVzz/h, for the isotope's tabulated quadrupole moment Q (Stone, IAEA, INDC(NDS)-0833, 2021). A site's number counts its element's sites in the structure's order.", "Spin–orbit coupling is left out, which can move the gradients at and beside Au. In our tests it moved some heavy elements' by next to nothing, and Bi's in Bi₂Se₃ by over half."], "caution": "Some of these results are doubtful; see the notes after them.", "structure": {"cell": {"a": 7.281, "b": 7.773, "c": 13.169}, "sites": [["Sr", "4g", 0.2289, 0.1735, 0], ["Sr", "8h", 0.233, 0.6633, 0.162], ["Au", "4e", 0, 0, 0.1776], ["P", "2c", 0, 0.5, 0]], "relaxed_in": "r²SCAN", "starting_structure": "a calculated one from the Alexandria database"}, "values": {"sites": {"Sr1": {"Vzz_1e21_V_per_m2": -3.87, "asymmetry": 0.17, "isotope": "87Sr", "quadrupole_coupling_size_MHz": 28.5, "highest_NQR_line_MHz": 4.74}, "Sr2": {"Vzz_1e21_V_per_m2": -7.54, "asymmetry": 0.83, "isotope": "87Sr", "quadrupole_coupling_size_MHz": 55.6, "highest_NQR_line_MHz": 8.74}, "Au": {"Vzz_1e21_V_per_m2": 9.56, "asymmetry": 0.33, "Vzz_axis": "at 39° to its shortest bond (to Sr)", "isotope": "197Au", "quadrupole_coupling_size_MHz": 126, "highest_NQR_line_MHz": 64.4}, "P": {"Vzz_1e21_V_per_m2": -0.35, "asymmetry": 0.65}}}, "ground_state": {"method": "r²SCAN", "program": "dft", "energy_above_hull_meV_per_atom": 60, "magnetic_order": "none", "kind_of_order_is_decided_in_this_method": false}, "notes_on_the_results": {"notes": ["By Löwdin's projections in the DFT code, Au's d orbitals hold 9.70 electrons, and dxy + dx²−y² − (dxz + dyz)/2 − dz² is 0.00, with z along the axis of Vzz. These counts move charge from anions to cations, so they compare only between sites with like neighbours, and to about 0.03 electron. A positive imbalance makes Vzz more positive, but uneven p orbitals, which aren't counted, often outweigh it.", "The gradient at Au is less sure than the known error says. Those of linear gold(I) were 11 to 38% too small, and those of square-planar gold(III) up to 1.9 mm/s off, most of all where the measured one is near zero.", "At Sr1, Sr2 and P, a coarser mesh of k-points may change the gradient by up to a quarter, or by 0.04 × 10²¹ V/m² where it is small.", "Where the asymmetry is near 1, Vzz's sign and axis say little."]}, "run_times": {"this_property": ["r²SCAN single point with electric field gradients (18 atoms, 240 k-points): 4.9 min on 4 vCPUs (Intel Xeon).", "r²SCAN single point with electric field gradients on a coarser k-mesh as a check (18 atoms, 120 k-points): 39 s on 4 vCPUs (Intel Xeon).", "r²SCAN single point (18 atoms, 120 k-points): 19 s on 16 vCPUs (AMD EPYC).", "Together these used 27 vCPU-minutes."]}}